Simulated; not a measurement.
{"formula": "TlAs2O6", "space_group": "P-31m", "property": "Seebeck coefficient against doping and temperature", "of": {"carriers": "holes"}, "method": {"name": "Boltzmann equation at a constant relaxation time, on r²SCAN's bands with spin–orbit coupling", "program": "The DFT code and BoltzTraP2 26.3.1", "known_error": "In our only tests with gaps over 1 eV in r²SCAN, on three oxides and TiCoSb, whose gaps reach 2.2 eV, it fell short of all 14 measured coefficients, typically by a third. Our checks add no k-points between the lines that a note describes, so a value can occasionally be off by several times what they show, above all where many bands cross near an edge, as in a supercell."}, "notes": ["Each mass is that of one parabolic band with as many holes and the same conductivity or Seebeck coefficient.", "The values without an axis are for grains of all orientations side by side.", "While one sign of carrier conducts, the coefficient depends on how the relaxation time changes with energy, and not on its length. The second set of values has scattering in proportion to the density of states, which in doped crystals missed measurements by more, nearly always falling short, and sometimes had the wrong sign.", "The highest power factor is sought among the dopings of 10¹⁷ to 10²¹ per cm³ that give the coefficient the carriers' own sign, and leave the Fermi level within 0.5 eV of the gap.", "Doping only moves the Fermi level in the static crystal's bands, which is crude at 10²¹ per cm³. Phonon drag and polarons are left out, and whether the crystal can be so doped or so heated isn't calculated.", "The remaining notes are on the crystal's structure and ground state.", "The gap in r²SCAN is typically 20 to 30% too narrow, by our tests."], "values": {"net_doping_per_cm3": [1e+18, 1e+19, 1e+20, 1e+21], "seebeck_coefficient_microvolt_per_K": {"300 K": [677, 480, 287, 126], "600 K": [761, 562, 365, 170], "900 K": [784, 587, 388, 188]}, "seebeck_coefficient_with_scattering_by_density_of_states_microvolt_per_K": {"300 K": [600, 402, 210, 71], "600 K": [725, 527, 332, 167], "900 K": [738, 604, 409, 228]}, "seebeck_coefficient_by_axis_microvolt_per_K": {"a": {"300 K": [677, 480, 287, 128], "600 K": [763, 565, 367, 174], "900 K": [786, 590, 391, 191]}, "c": {"300 K": [677, 480, 287, 125], "600 K": [759, 560, 363, 168], "900 K": [782, 584, 386, 185]}}, "conductivity_over_relaxation_time_1e18_per_ohm_m_s": {"300 K": [0.017, 0.17, 1.7, 14], "600 K": [0.013, 0.13, 1.3, 12], "900 K": [0.011, 0.11, 1.1, 9.9]}, "conductivity_over_relaxation_time_by_axis_1e18_per_ohm_m_s": {"a": {"300 K": [0.011, 0.11, 1.1, 9.2], "600 K": [0.0085, 0.085, 0.84, 7.7], "900 K": [0.0072, 0.071, 0.71, 6.6]}, "c": {"300 K": [0.029, 0.29, 2.9, 24], "600 K": [0.022, 0.22, 2.2, 20], "900 K": [0.018, 0.18, 1.8, 17]}}, "undoped_seebeck_coefficient_microvolt_per_K": {"900 K": -626}, "undoped_seebeck_coefficient_with_scattering_by_density_of_states_microvolt_per_K": {"900 K": -809}, "undoped_seebeck_coefficient_by_axis_microvolt_per_K": {"a": {"900 K": -704}, "c": {"900 K": -500}}, "undoped_conductivity_over_relaxation_time_1e18_per_ohm_m_s": {"900 K": 0.00091}, "undoped_conductivity_over_relaxation_time_by_axis_1e18_per_ohm_m_s": {"a": {"900 K": 0.00084}, "c": {"900 K": 0.001}}, "undoped_carriers_of_each_sign_per_cm3": {"900 K": 1e+16}, "fermi_level_below_the_valence_band_top_eV": {"300 K": [-0.14, -0.08, -0.01, 0.07], "600 K": [-0.34, -0.22, -0.1, 0.04], "900 K": [-0.56, -0.38, -0.2, 0.0]}, "conductivity_mass_in_electron_masses": {"300 K": [1.6, 1.6, 1.7, 2.0], "600 K": [2.2, 2.2, 2.2, 2.4], "900 K": [2.6, 2.6, 2.6, 2.8]}, "seebeck_mass_in_electron_masses": {"300 K": [4.2, 4.2, 4.3, 4.8], "600 K": [4.0, 4.0, 3.9, 3.7], "900 K": [3.2, 3.2, 3.2, 2.9]}, "highest_power_factor_over_relaxation_time_1e10_W_per_m_K2_s": {"300 K": 23, "600 K": 34, "900 K": 35}, "doping_at_that_power_factor_per_cm3": {"300 K": 8e+20, "600 K": 9e+20, "900 K": 9e+20}, "seebeck_coefficient_at_that_power_factor_microvolt_per_K": {"300 K": 140, "600 K": 183, "900 K": 194}, "gap_of_these_bands_eV": 1.51}, "structure": {"cell": {"a": 4.868, "c": 11.154}, "sites": [["Tl", "1a", 0, 0, 0], ["Tl", "1b", 0, 0, 0.5], ["As", "4h", "1/3", "2/3", 0.2201], ["O", "6k", 0.3749, 0, 0.1227], ["O", "6k", 0.3809, 0, 0.6935]], "relaxed_in": "r²SCAN", "starting_structure": "a calculated one from the Open Quantum Materials Database"}, "ground_state": {"method": "r²SCAN", "program": "dft", "energy_above_hull_meV_per_atom": 0, "magnetic_order": "none"}, "notes_on_the_results": {"notes": ["The bands have a gap of 1.51 eV, against a gap of 1.52 eV without spin–orbit coupling.", "Within 0.3 eV of their top, the valence bands have maxima at M (3 valleys). Valleys with a barrier of under 15 meV between them count as one. Where two bands cross, the interpolation can make the crossing look like a valley.", "The sums count the calculated bands' states within 1.2 eV of the band edges, with BoltzTraP2's limit on the Fermi function's argument (fd._FD_XMAX) set to 60. For the second set, our script finds the mean squared velocity at each energy in bins of 0.005 meV, on up to eight randomly shifted k-meshes.", "BoltzTraP2 interpolated the bands from 426 k-points that symmetry leaves distinct, and misses further points near the edges by about 1 meV. The crystal's lattice planes lie up to 11.2 Å apart, so each k-point near a band edge was put on a line of 16 across the zone, at right angles to those planes. As a check, the sums were repeated with lines of half as many, and with a Fourier series that is smoother from one line to the next, each time with other random shifts. That changes the given tables of Seebeck coefficients and conductivities by 1% or less, with a coefficient's size taken as at least 86 μV/K and at most 500.", "At 900 K and light doping, the undoped crystal's own electrons and holes shrink the second set's values. Those values then hang on the gap.", "The undoped values hang on the gap, and the coefficient above all on the assumption that electrons and holes have the same relaxation time. At 900 K they hold only for a perfect crystal, since a real one's defects can outnumber so few carriers. At 300 and 600 K so few carriers cross the gap that they aren't given."]}, "run_times": {"this_property": ["r²SCAN+SOC single point with band energies, 3 runs (18 atoms, 48 k-points): from 9 s (bands at 3 k-points) to 42 s (bands at 129 k-points) on 16 vCPUs (AMD EPYC), summing to 69 s.", "r²SCAN+SOC single point with band energies, 2 runs (18 atoms, 48 k-points): 3.4 min (bands at 152 k-points) and 3.7 min (bands at 153 k-points) on 16 vCPUs (Intel Xeon).", "BoltzTraP2, band interpolation and Boltzmann transport, 3 runs (18 atoms, 9 bands): from 15 s (426 irreducible k-points) to 16 s (226 irreducible k-points) on 4 vCPUs (AMD EPYC), summing to 46 s.", "BoltzTraP2, band interpolation and search for valleys (18 atoms, 9 bands, 127 irreducible k-points): 4 s on 4 vCPUs (Intel Xeon).", "Together these used 2.3 vCPU-hours."]}}